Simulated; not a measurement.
{"formula": "Y2RuAlC", "space_group": "P4/mmm", "property": "plasma frequency and Fermi velocity", "method": {"name": "r²SCAN", "program": "The DFT code and BoltzTraP2 26.3.1", "known_error": "In our tests on 28 metals, its plasma frequencies missed the measured ones by 13% in the median and were mostly too high, most of all in the magnets Fe and FeSn, at 1.7 and 2.6 times the measured."}, "notes": ["BoltzTraP2 interpolated the bands from 504 irreducible k-points. The sums over the Fermi surface are at 300 K, without spin–orbit coupling. The plasma frequency is Drude's, unscreened. All electrons are taken to have one mean free path λ, which isn't calculated. Correlations that make electrons heavier are left out."], "values": {"plasma_frequency_eV": 3.98, "rms_fermi_velocity_1e5_m_per_s": 5.18, "resistivity_times_mean_free_path_1e-16_ohm_m2": 17.2, "lowest_plasma_frequency_eV": 3.66, "highest_plasma_frequency_eV": 4.55, "resistivity_times_mean_free_path_along_best_axis_1e-16_ohm_m2": 13.6, "resistivity_times_mean_free_path_along_worst_axis_1e-16_ohm_m2": 19.9}, "structure": {"cell": {"a": 4.951, "c": 3.897}, "sites": [["Y", "2e", 0, 0.5, 0.5], ["Ru", "1a", 0, 0, 0], ["Al", "1c", 0.5, 0.5, 0], ["C", "1b", 0, 0, 0.5]], "relaxed_in": "r²SCAN", "starting_structure": "a calculated one from the Alexandria database"}, "ground_state": {"method": "r²SCAN", "program": "dft", "energy_above_hull_meV_per_atom": 95, "magnetic_order": "none"}, "notes_on_the_results": {"notes": ["The plasma frequency is 3.66 eV in the ab plane and 4.55 along c, with a root mean square of 3.98. On their own k-mesh, these sums have 0.43 states per eV and atom at the Fermi level.", "The resistivity times λ is 19.9 × 10⁻¹⁶ Ω m² in the ab plane and 13.6 along c, with a harmonic mean of 17.2."]}, "run_times": {"this_property": ["r²SCAN single point with band energies, 4 runs (5 atoms, 448 k-points): from 10 s (bands at 90 k-points) to 19 s (bands at 320 k-points) on 4 vCPUs, summing to 55 s.", "r²SCAN single point with band energies (5 atoms, 448 k-points, bands at 504 k-points): 5 s on 16 vCPUs (AMD EPYC).", "BoltzTraP2, band interpolation and Boltzmann transport, 3 runs (5 atoms, 4 bands): from 6 s (504 irreducible k-points) to 10 s (90 irreducible k-points) on 4 vCPUs, summing to 24 s.", "Together these used 6.6 vCPU-minutes."]}}